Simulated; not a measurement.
{"formula": "Sr3GaN3", "space_group": "P6_3/m", "property": "point defect", "of": {"defect": "Mn on Ga's site"}, "method": {"name": "HSE06 supercell at one k-point, with the atoms held where r²SCAN left them after a search in PBEsol, and corrected for its size", "program": "VASP 6.6.1, with our DFT code for the band gap and the permittivities, and pydefect 0.10.1 for the correction", "known_error": "Twelve levels of V to Ni in five semiconductors, none an oxide or halide, lay 0.2 eV too near the valence band on average and up to 0.75."}, "notes": ["Charges from +4 to −2 were calculated, in a supercell of 84 atoms whose images lie 10.8 Å apart. There, at one mean-value k-point, away from Γ, VASP relaxed 32 defect structures with PBEsol, and then, with r²SCAN, the best at each charge that the defect held. A relaxation stops, often at its first step in the second functional, once it is predicted to gain under 4 meV more in the first or 8 meV in the second, and that gain is counted. One that runs out of steps may have up to 50 meV left. The size correction (after Kumagai and Oba) uses a static permittivity of 13.7 to 14.3 by axis.", "VASP then ran HSE06 on four of the defect's structures and on the perfect cell, with the atoms held. Those are the states that were stable in r²SCAN or might become so, with any other spin that lay lowest in PBEsol but that neither of the two could hold, and the hybrid hasn't tested any other charge. The valence-band top is the perfect cell's highest level, moved by r²SCAN's step from its k-point to the true top, and the gap of 1.4 eV is HSE06's by our DFT code.", "Where Mn has a partly filled d or f shell, its levels are less sure, since its structures and spins come from semilocal functionals, and a hybrid too can misplace such a shell.", "Only the nearest neighbours are listed, so longer bonds may be left out."], "caution": "Some of these results are doubtful; see the notes after them.", "values": {"host_band_gap_eV": 1.42, "stable_charges": [2, 1, 0], "further_charges_may_be_stable": true, "transition_levels": [{"charges": "+2/+1", "above_valence_band_eV": 0.88, "below_conduction_band_eV": 0.54}, {"charges": "+1/0", "above_valence_band_eV": null, "below_conduction_band_eV": null}]}, "structure": {"cell": {"a": 7.57, "c": 5.408}, "sites": [["Sr", "6h", 0.358, 0.0719, 0.25], ["Ga", "2c", "1/3", "2/3", 0.25], ["N", "6h", 0.0956, 0.693, 0.25]], "relaxed_in": "r²SCAN", "starting_structure": "a measured one from the Crystallography Open Database"}, "ground_state": {"method": "r²SCAN", "program": "our DFT code", "energy_above_hull_meV_per_atom": 0, "magnetic_order": "none"}, "notes_on_the_results": {"notes": ["As the Fermi level rises through the gap, the defect's charge goes from +2 to +1, then 0. (+2/+1) lies 0.88 eV above the valence-band top and 0.54 eV below the conduction-band bottom. (+1/0) isn't settled: at a charge of 0, a further electron may well be held like the one before it, but this method can't show by how much. It isn't known whether the defect can turn negative.", "Counting from the valence-band top, the study from r²SCAN's energies, in the same gap, has (+2/+1) at 0.83 eV; (+1/0) not settled. That study's energy at a charge of +1 isn't plain r²SCAN's, whose self-interaction tends to spread a carrier. The trapped electron's energy is taken from its orbital, as calculated in the same structure without that carrier.", "At a charge of +2, it has 3 N at 1.67 Å, where Ga had 3 N at 1.91 Å. At a charge of +1, with one unpaired electron and 83% of the atoms' spin on one Mn, it has 3 N at 1.69 to 1.75 Å, where Ga had 3 N at 1.91 Å.", "In HSE06 some of the charge is in a band at a charge of −2, so that state is left out.", "With self-interaction taken out, the study in r²SCAN traps an electron 0.59 eV from the conduction-band bottom, at a charge of +1. Methods can differ by half an eV or more on such a carrier, even on one structure.", "The remaining notes are on the crystal's structure and ground state.", "At its size, the gap in r²SCAN is typically 20 to 40% too narrow, by our tests, and can be under half the real one."]}, "run_times": {"this_property": ["Our DFT code, r²SCAN single point (14 atoms, 45 k-points): 5 s on 4 vCPUs (Intel Xeon 6975P-C).", "Our DFT code, HSE06 single point with band energies (14 atoms, 80 k-points, bands at 1 k-point): 49 s on 16 vCPUs (AMD EPYC).", "Our DFT code, r²SCAN single point with band energies (14 atoms, 96 k-points, bands at 4 k-points): 10 s on 4 vCPUs (AMD EPYC).", "Our DFT code, r²SCAN DFPT Γ-point phonons, permittivity and Born charges with their ground state (14 atoms, 96 k-points, further k-points of its own for the field's response): 2.0 min on 4 vCPUs (AMD EPYC 9R45).", "pydefect, finite-size charge corrections, 40 runs: 2 to 7 s each on 4 vCPUs, summing to 99 s.", "Its runs, timed or not, include those on the perfect crystal, and the semilocal search for the defect's structures."]}}